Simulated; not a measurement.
{"formula": "Sr2B2O5", "space_group": "P2_1/c", "property": "phonon spectrum", "method": {"name": "harmonic phonons by finite displacements in r²SCAN", "program": "The DFT code for the forces and phonopy 4.13 for the interpolation, with our own scripts for the force constants and sums", "known_error": "In our tests of r²SCAN on insulators without moments, the highest optical frequency at Γ, without any longitudinal shift, was typically 1.3% from the measured one (91 crystals) and the entropy at 298 K 1.2% (62), with nine in ten within about 6 and 4%, but one soft polar mode was 30% too low."}, "notes": ["The force constants are from frozen waves at 8 distinct wavevectors, on a superlattice that is at least 10 Å across.", "The LO–TO splitting is from Born charges and ε∞ found by perturbation theory with r²SCAN.", "The optical frequencies at Γ are without the shift of the longitudinal modes.", "The sums over the modes are given whether or not the crystal survives to each temperature, and leave out anharmonicity and thermal expansion.", "An instability between the calculated wavevectors could be missed, as could a weak one to a uniform strain.", "The Debye temperature is that of a Debye spectrum with the same mean frequency, and can lie far from the usual one, which rests on the sound waves.", "The dispersion's lines are in the reciprocal axes of the conventional cell, and run from Γ up to the wave that doubles the primitive cell. A point with * is interpolated, which is least sure for the lowest branches, and can make a real mode imaginary. At ζ = 0 the longitudinal modes have their shift for that direction. Only the lowest and the highest modes are listed, and … stands for the rest.", "Wavevectors q are in the reciprocal axes of the conventional cell.", "The remaining notes are on the crystal's structure and ground state.", "The gap in r²SCAN is typically 20 to 30% too narrow, by our tests."], "caution": "The crystal's structure or ground state is in some doubt; see the notes after the results.", "structure": {"cell": {"a": 7.768, "b": 5.337, "c": 11.877, "beta": 92.86}, "sites": [["Sr", "4e", 0.1186, 0.0459, 0.368], ["Sr", "4e", 0.376, 0.5883, 0.1604], ["B", "4e", 0.1602, 0.0451, 0.0837], ["B", "4e", 0.34, 0.5695, 0.4046], ["O", "4e", 0.0989, 0.5963, 0.6682], ["O", "4e", 0.1461, 0.2029, 0.5718], ["O", "4e", 0.2521, 0.6044, 0.5055], ["O", "4e", 0.3568, 0.1542, 0.8534], ["O", "4e", 0.3932, 0.7133, 0.8577]], "relaxed_in": "r²SCAN", "starting_structure": "a measured one from the Crystallography Open Database"}, "values": {"has_imaginary_modes": false, "highest_frequency_cm-1": 1492, "optical_frequencies_at_gamma_cm-1": [61, 65, 71, 75, 79, 87, 100, 108, 111, 113, 117, 119, 119, 120, 124, 127, 130, 133, 154, 160, 161, 162, 165, 174, 179, 184, 185, 188, 188, 193, 200, 201, 203, 204, 207, 212, 215, 224, 226, 230, 231, 232, 235, 244, 244, 246, 249, 251, 255, 259, 264, 268, 271, 286, 287, 302, 313, 432, 435, 445, 448, 454, 460, 460, 470, 615, 616, 618, 621, 648, 650, 652, 657, 720, 723, 730, 734, 741, 742, 760, 760, 787, 794, 794, 795, 1012, 1012, 1012, 1013, 1120, 1123, 1130, 1184, 1243, 1245, 1246, 1274, 1344, 1348, 1356, 1359, 1363, 1364, 1379, 1379], "highest_longitudinal_frequency_at_gamma_cm-1": 1492, "frequencies_at_zone_boundary_cm-1": {"q = (0, 0, 1/2)": [33, 33, 41, 41, 74, 74, 83, 83, 94, 94, 106, 106, 113, 113, 117, 117, 119, 119, 127, 127, 145, 145, 158, 158, 164, 164, 170, 170, 185, 185, 194, 194, 197, 197, 204, 204, 208, 208, 215, 215, 226, 226, 232, 232, 238, 238, 241, 241, 254, 254, 263, 263, 264, 264, 274, 274, 295, 295, 306, 306, 441, 441, 442, 442, 458, 458, 462, 462, 616, 616, 624, 624, 649, 649, 656, 656, 724, 724, 732, 732, 741, 741, 760, 760, 791, 791, 794, 794, 1012, 1012, 1013, 1013, 1126, 1126, 1184, 1184, 1244, 1244, 1272, 1272, 1351, 1351, 1355, 1355, 1361, 1361, 1389, 1389], "q = (1/2, 0, 1/2)": [57, 57, 67, 67, 70, 70, 76, 76, 96, 96, 110, 110, 113, 113, 126, 126, 129, 129, 136, 136, 143, 143, 150, 150, 159, 159, 164, 164, 176, 176, 186, 186, 193, 193, 203, 203, 208, 208, 212, 212, 220, 220, 225, 225, 233, 233, 240, 240, 257, 257, 259, 259, 261, 261, 288, 288, 297, 297, 322, 322, 440, 440, 444, 444, 457, 457, 462, 462, 617, 617, 621, 621, 652, 652, 653, 653, 724, 724, 733, 733, 752, 752, 759, 759, 791, 791, 794, 794, 1012, 1012, 1013, 1013, 1118, 1118, 1168, 1168, 1240, 1240, 1271, 1271, 1350, 1350, 1352, 1352, 1371, 1371, 1373, 1373], "q = (1/2, 0, 0)": [58, 60, 64, 65, 76, 79, 83, 84, 88, 93, 99, 104, 105, 111, 114, 123, 131, 137, 137, 140, 140, 144, 151, 151, 153, 167, 174, 174, 177, 178, 182, 189, 193, 196, 197, 203, 207, 207, 209, 209, 222, 225, 225, 225, 229, 231, 235, 243, 252, 257, 257, 259, 265, 273, 273, 291, 297, 303, 317, 327, 434, 435, 443, 448, 456, 458, 459, 469, 617, 618, 619, 622, 650, 650, 653, 655, 722, 729, 730, 738, 755, 756, 756, 756, 790, 791, 794, 796, 1012, 1012, 1012, 1014, 1132, 1135, 1147, 1161, 1241, 1243, 1253, 1279, 1344, 1346, 1359, 1361, 1363, 1366, 1374, 1374], "q = (0, 1/2, 0)": [66, 66, 81, 81, 82, 82, 88, 88, 93, 93, 102, 102, 116, 116, 126, 126, 138, 138, 142, 142, 152, 152, 154, 154, 162, 162, 177, 177, 184, 184, 188, 188, 192, 192, 203, 203, 215, 215, 221, 221, 224, 224, 237, 237, 246, 246, 247, 247, 254, 254, 259, 259, 271, 271, 282, 282, 294, 294, 319, 319, 433, 433, 438, 438, 456, 456, 463, 463, 616, 616, 621, 621, 651, 651, 653, 653, 721, 721, 730, 730, 741, 741, 757, 757, 787, 787, 792, 792, 1009, 1009, 1010, 1010, 1120, 1120, 1130, 1130, 1242, 1242, 1246, 1246, 1362, 1362, 1365, 1365, 1397, 1397, 1465, 1465], "q = (0, 1/2, 1/2)": [69, 69, 86, 86, 88, 88, 88, 88, 92, 92, 96, 96, 107, 107, 129, 129, 139, 139, 143, 143, 150, 150, 157, 157, 166, 166, 172, 172, 182, 182, 191, 191, 191, 191, 204, 204, 216, 216, 217, 217, 228, 228, 239, 239, 246, 246, 247, 247, 252, 252, 260, 260, 270, 270, 283, 283, 297, 297, 316, 316, 432, 432, 435, 435, 459, 459, 465, 465, 616, 616, 620, 620, 652, 652, 653, 653, 721, 721, 730, 730, 741, 741, 757, 757, 788, 788, 791, 791, 1009, 1009, 1009, 1009, 1121, 1121, 1128, 1128, 1243, 1243, 1245, 1245, 1363, 1363, 1364, 1364, 1397, 1397, 1464, 1464], "q = (1/2, 1/2, 0)": [73, 73, 86, 86, 90, 90, 95, 95, 110, 110, 111, 111, 123, 123, 126, 126, 126, 126, 139, 139, 143, 143, 158, 158, 160, 160, 165, 165, 180, 180, 187, 187, 194, 194, 200, 200, 213, 213, 223, 223, 224, 224, 234, 234, 242, 242, 249, 249, 254, 254, 267, 267, 276, 276, 281, 281, 297, 297, 312, 312, 433, 433, 435, 435, 459, 459, 464, 464, 617, 617, 620, 620, 652, 652, 653, 653, 722, 722, 729, 729, 750, 750, 751, 751, 788, 788, 791, 791, 1009, 1009, 1010, 1010, 1118, 1118, 1131, 1131, 1243, 1243, 1247, 1247, 1362, 1362, 1380, 1380, 1411, 1411, 1425, 1425], "q = (1/2, 1/2, 1/2)": [83, 83, 85, 85, 89, 89, 95, 95, 111, 111, 115, 115, 118, 118, 120, 120, 130, 130, 140, 140, 149, 149, 150, 150, 160, 160, 170, 170, 175, 175, 182, 182, 194, 194, 202, 202, 213, 213, 222, 222, 229, 229, 230, 230, 247, 247, 248, 248, 255, 255, 264, 264, 278, 278, 281, 281, 298, 298, 309, 309, 436, 436, 436, 436, 458, 458, 462, 462, 618, 618, 619, 619, 652, 652, 652, 652, 722, 722, 729, 729, 750, 750, 751, 751, 789, 789, 790, 790, 1009, 1009, 1010, 1010, 1120, 1120, 1130, 1130, 1244, 1244, 1245, 1245, 1362, 1362, 1380, 1380, 1417, 1417, 1420, 1420]}, "dispersion_cm-1": {"(ζ, 0, 0)": {"ζ = 0": [0, 0, 0, 61, 65, 71, 75, 79, 87, 100, 108, 111, 113, 117, 119, 119, 120, "…", 1359, 1363, 1364, 1379, 1379], "ζ = 1/4*": [31, 33, 56, 66, 68, 72, 79, 87, 90, 94, 102, 103, 112, 112, 113, "…", 1362, 1362, 1363, 1377, 1377], "ζ = 1/2": [58, 60, 64, 65, 76, 79, 83, 84, 88, 93, 99, 104, 105, 111, 114, "…", 1361, 1363, 1366, 1374, 1375]}, "(0, ζ, 0)": {"ζ = 0": [0, 0, 0, 61, 65, 72, 75, 79, 87, 100, 108, 111, 117, 117, 119, 119, 120, 124, "…", 1359, 1363, 1364, 1379, 1492], "ζ = 1/4*": [38, 53, 73, 74, 76, 80, 86, 93, 97, 100, 103, 108, 114, 119, 119, 122, "…", 1363, 1378, 1382, 1420, 1486], "ζ = 1/2": [66, 66, 81, 81, 82, 82, 88, 88, 93, 93, 102, 102, 116, 116, 126, 126, 138, 138, 142, 142, 152, 152, 154, 154, 162, 162, 177, 177, 184, 184, "…", 1246, 1246, 1362, 1362, 1365, 1365, 1397, 1397, 1465, 1465]}, "(0, 0, ζ)": {"ζ = 0": [0, 0, 0, 61, 65, 71, 75, 79, 87, 100, 108, 111, 113, 118, 119, 119, 120, "…", 1359, 1363, 1364, 1379, 1395], "ζ = 1/4*": [18, 19, 41, 54, 54, 73, 82, 82, 89, 100, 107, 111, 113, 115, 116, "…", 1359, 1360, 1363, 1383, 1393], "ζ = 1/2": [33, 33, 41, 41, 74, 74, 83, 83, 94, 94, 106, 106, 113, 113, 117, 117, 119, 119, 127, 127, 145, 145, 158, 158, 164, 164, 170, 170, 185, 185, "…", 1272, 1272, 1351, 1351, 1355, 1355, 1361, 1361, 1389, 1389]}}, "density_of_states": {"bin_width_cm-1": 100, "percent_of_modes": [9, 23, 22, 2, 7, 0, 7, 11, 0, 0, 4, 4, 4, 6, 2]}, "mean_frequency_cm-1": 493, "mean_frequency_by_element_cm-1": {"Sr": 142, "B": 893, "O": 474}, "debye_temperature_of_the_mean_frequency_K": 947, "widest_gap_cm-1": 213, "branch_groups": [{"branches": 60, "range_cm-1": [0, 332], "kinetic_energy_percent": {"O": 54, "Sr": 40}}, {"branches": 8, "range_cm-1": [428, 470], "kinetic_energy_percent": {"O": 87, "B": 12}}, {"branches": 4, "range_cm-1": [615, 632], "kinetic_energy_percent": {"O": 82, "B": 17}}, {"branches": 4, "range_cm-1": [648, 661], "kinetic_energy_percent": {"O": 90}}, {"branches": 8, "range_cm-1": [720, 761], "kinetic_energy_percent": {"B": 79, "O": 21}}, {"branches": 4, "range_cm-1": [786, 796], "kinetic_energy_percent": {"O": 79, "B": 21}}, {"branches": 4, "range_cm-1": [1009, 1014], "kinetic_energy_percent": {"O": 96}}, {"branches": 4, "range_cm-1": [1117, 1201], "kinetic_energy_percent": {"B": 58, "O": 42}}, {"branches": 4, "range_cm-1": [1240, 1283], "kinetic_energy_percent": {"B": 67, "O": 33}}, {"branches": 8, "range_cm-1": [1344, 1492], "kinetic_energy_percent": {"B": 74, "O": 26}}], "zero_point_energy_meV_per_atom": 91.8, "vibrational_free_energy_meV_per_atom": {"50 K": 92, "100 K": 90, "200 K": 80, "298 K": 64, "600 K": -18, "1000 K": -177}, "vibrational_entropy_J_per_K_mol_atoms": {"50 K": 1.5, "100 K": 5.4, "200 K": 13.0, "298 K": 19.0, "600 K": 32.3, "1000 K": 43.8}, "isochoric_heat_capacity_J_per_K_mol_atoms": {"50 K": 3.3, "100 K": 8.3, "200 K": 13.5, "298 K": 16.5, "600 K": 21.3, "1000 K": 23.4}, "isochoric_specific_heat_at_298_K_J_per_g_K": 0.538, "mean_on_site_force_constant_N_per_m": {"Sr": 127, "B": 619, "O": 328}, "rms_displacement_along_one_axis_at_298_K_Å": {"Sr": 0.088, "B": 0.087, "O": 0.104}, "rms_displacement_along_one_axis_at_0_K_Å": {"Sr": 0.041, "B": 0.055, "O": 0.062}, "rms_displacement_by_axis_at_298_K_Å": {"Sr": {"a": 0.085, "b": 0.087, "c": 0.091}, "B": {"a": 0.091, "b": 0.081, "c": 0.087}, "O": {"a": 0.116, "b": 0.09, "c": 0.104}}}, "ground_state": {"method": "r²SCAN", "program": "dft", "energy_above_hull_meV_per_atom": 3, "magnetic_order": "none"}, "notes_on_the_results": {"notes": ["The zone's boundary is listed only where a wave doubles the cell. The softest mode there has 66% of its kinetic energy on Sr and 27% on O.", "The remaining notes are on the crystal's structure and ground state.", "Learned potentials relaxed some other structures of this formula and put them higher, and DFT didn't calculate them, so one may still be lower."]}, "run_times": {"this_property": ["r²SCAN single point, 247 runs: from 13 s (36 atoms, 32 k-points) to 63 s (72 atoms, 16 k-points) on 16 vCPUs, summing to 2.0 h.", "r²SCAN DFPT permittivity and Born charges with their ground state (36 atoms, 24 k-points, further k-points of its own for the field's response): 32 s on 16 vCPUs (AMD EPYC).", "phonopy, phonon spectrum and thermal properties from given force constants (36 atoms): 7 s on 4 vCPUs (AMD EPYC).", "phonopy, phonon density of states from given force constants (36 atoms): 3 s on 4 vCPUs (AMD EPYC).", "phonopy, phonon dispersion from given force constants (36 atoms): 1 s on 4 vCPUs (AMD EPYC).", "Together these used 32 vCPU-hours."]}}